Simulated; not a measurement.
{"formula": "Ag3ZnF7", "space_group": "Cm", "property": "relaxed structure and formation energy", "method": {"name": "r²SCAN", "program": "dft", "known_error": "On oxides and halides in our tests, it missed measured formation enthalpies by 0.07 eV per atom and volumes by 1% on average. Its competing phases and elements may have used one too. Put on one zero, their energies agreed within 0.13 meV per atom in nine of ten, but about one magnetic run in fifty ended in another state."}, "notes": ["DFT took every step of the relaxation. No distortion of lower symmetry was looked for, except any that an order of spins or orbitals brings, so the crystal may be unstable against one.", "The hull is built from a list of measured and predicted phases of these elements, in the same method. Most of those were relaxed by a learned potential and then loosely by DFT, which in a few left the potential's cell as it was.", "In our tests the cohesive energies of 22 transition metals missed by 0.4 eV per atom on average, and a compound carries its elements' errors in proportion.", "A label such as Ag1 counts that element's sites, in the structure's order.", "The formation energy is relative to fcc Ag, hcp Zn and F₂ molecules.", "Our list of phases has no other structure of this formula, so none was compared.", "r²SCAN can choose the wrong magnetic order, or give one to a crystal that really has none."], "caution": "Some of these results are doubtful; see the notes after them.", "structure": {"cell": {"a": 7.563, "b": 7.767, "c": 5.572, "beta": 114.2}, "sites": [["Ag", "2a", 0, 0, 0], ["Ag", "4b", 0.0077, 0.2745, 0.5018], ["Zn", "2a", 0.5036, 0, 0.9999], ["F", "2a", 0.3341, 0, 0.1947], ["F", "2a", 0.6621, 0, 0.778], ["F", "2a", 0.9959, 0, 0.4585], ["F", "4b", 0.1429, 0.3019, 0.2446], ["F", "4b", 0.3713, 0.2045, 0.7591]], "relaxed_in": "r²SCAN", "before_relaxation": {"source": "a calculated one from the Alexandria database", "space_group": "Cm", "cell": {"a": 7.857, "b": 7.676, "c": 6.027, "beta": 117.68}, "sites": [["Ag", "2a", 0, 0, 0], ["Ag", "4b", 0.0144, 0.2785, 0.4984], ["Zn", "2a", 0.507, 0, 0.994], ["F", "2a", 0.3092, 0, 0.1272], ["F", "2a", 0.6814, 0, 0.8058], ["F", "2a", 0.9941, 0, 0.3901], ["F", "4b", 0.1397, 0.3072, 0.2497], ["F", "4b", 0.3895, 0.2095, 0.7513]]}}, "values": {"formation_energy_eV_per_atom": -1.583, "energy_above_hull_meV_per_atom": 63, "cohesive_energy_eV_per_atom": 3.06, "band_gap_eV": 0.31, "gap_is_direct": false, "least_direct_gap_eV": 0.34, "density_g_per_cm3": 5.81, "volume_Å3_per_atom": 13.57, "magnetic_order": "antiferromagnetic", "kind_of_order_is_decided_in_this_method": true, "net_moment_μB_per_formula_unit": 0.0, "dimensions_of_bonding": 3, "is_polar": true, "nearest_neighbours_Å": {"Zn–F": 1.99, "Ag–F": 2.08}, "neighbours": {"Ag1": "7 F at 2.31 to 2.70 Å [1 more F at 3.00 Å]", "Ag2": "7 F at 2.08 to 2.60 Å", "Zn": "6 F (1 at 1.99, 3 at 2.04 and 2 at 2.06 Å) [ZnF₆ octahedron, angles 80 to 101°]", "F1 and F2": "1 Zn at 1.99 to 2.04 Å and 3 Ag at 2.31 to 2.42 Å", "F3": "3 Ag (2 at 2.14 and 1 at 2.57 Å, the nearest two 168° apart)", "F4 and F5": "1 Zn at 2.04 to 2.06 Å and 3 Ag (1 at 2.08 to 2.09 and 2 at 2.58 to 2.70 Å)"}, "shortest_distances_of_other_pairs_Å": {"Ag–Zn": 3.29, "Ag–Ag": 3.5}, "lowest_mixture_of_other_formulas": [{"formula": "AgF2", "space_group": "Pbca", "share_of_atoms": 0.545, "formation_energy_eV_per_atom": -1.328, "structure_is_from": "the Materials Project"}, {"formula": "AgZnF3", "space_group": "R-3c", "share_of_atoms": 0.455, "formation_energy_eV_per_atom": -2.028, "structure_is_by_analogy": true}], "energy_above_that_mixture_meV_per_atom": 63, "lower_form_from_a_second_start": {"space_group": "P-1", "cell": {"a": 5.165, "b": 5.362, "c": 6.271, "alpha": 69.86, "beta": 67.09, "gamma": 82.55}, "sites": [["Ag", "1a", 0, 0, 0], ["Ag", "2i", 0.2986, 0.6911, 0.5086], ["Zn", "1e", 0.5, 0.5, 0], ["F", "1b", 0, 0, 0.5], ["F", "2i", 0.18, 0.5751, 0.264], ["F", "2i", 0.2788, 0.2987, 0.9057], ["F", "2i", 0.3707, 0.829, 0.7702]]}}, "notes_on_the_results": {"notes": ["Through its 7 F, each Ag shares edges with 6 Ag and 2 Zn, and corners with 2 Ag and 2 Zn. Through its 6 F, Zn shares edges with 6 Ag, and corners with 6 Ag.", "Started from a learned potential's guess instead, DFT relaxes the crystal into another form, with space group P-1 and 13.65 Å³ per atom, which is 5 meV per atom lower. That form is antiferromagnetic, with moments of up to 0.53 μB within atomic spheres.", "Neighbours in that form: Ag1 has 6 F (2 at 2.07, 2 at 2.21 and 2 at 2.62 Å) [2 more F at 3.14 Å]. Ag2 has 7 F (3 at 2.11 to 2.18 and 4 at 2.62 to 2.88 Å) and 1 Ag at 2.72 Å [1 more F at 3.45 Å]. Zn has 6 F (2 at 1.95, 2 at 2.03 and 2 at 2.08 Å) [ZnF₆ octahedron, angles 83 to 97°]. F1 has 2 Ag at 2.11 Å (180° apart). F2 and F3 have 1 Zn at 1.95 to 2.03 Å and 3 Ag (1 at 2.07 to 2.15 and 2 at 2.62 to 2.65 Å). F4 has 1 Zn at 2.08 Å and 3 Ag (1 at 2.18, 1 at 2.21 and 1 at 2.88 Å). The shortest Ag–Zn distance is 3.42 Å.", "The other values and the later notes are of the crystal, and not of that form.", "The band gap is indirect, from the zone-boundary point k = (0, 0, 0.5) to a point near k = (0.15, 0.54, 0.44). The least direct gap lies at a point near k = (0, 0.5, 0.5). Here k is in the reciprocal axes of the conventional cell.", "Without a U, the gap in r²SCAN of a compound with moments on an open d shell can be several times too narrow."]}, "run_times": {"relaxation_and_ground_state": ["The learned potential PET-MAD, first guess at the structure, which DFT may not use (11 atoms): 14 s on 4 vCPUs (Intel Xeon).", "r²SCAN single point, 10 runs (11 atoms): from 10 s (175 k-points, light settings) to 30 s (75 k-points, spin-polarised) on 4 vCPUs (AMD EPYC), summing to 3.1 min.", "r²SCAN single point, 41 runs (spin-polarised): from 9 s (11 atoms, 175 k-points, light settings) to 79 s (22 atoms, 360 k-points) on 16 vCPUs (AMD EPYC), summing to 16 min.", "r²SCAN relaxation, 13 runs: from 16 s (11 atoms, 100 k-points, spin-polarised, 5 steps) to 3.0 min (22 atoms, 320 k-points, spin-polarised, 7 steps) on 16 vCPUs (AMD EPYC), summing to 15 min.", "r²SCAN single point with band energies, 2 runs (11 atoms, 640 k-points, spin-polarised): 56 s (bands at 82 k-points) and 86 s (bands at 390 k-points) on 16 vCPUs (AMD EPYC).", "Together these used 8.9 vCPU-hours."]}}